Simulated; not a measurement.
{"formula": "NbCo2", "space_group": "Fd-3m", "property": "electron–phonon coupling and superconductivity", "method": {"name": "An attempt at harmonic phonons and their coupling to the electrons by linear response in r²SCAN, without spin–orbit coupling", "program": "dft", "known_error": "In our tests, several metals that have been made had an imaginary phonon in PBEsol, and of the 48 that didn't, three had one in r²SCAN."}, "notes": ["The run wasn't on the structure given, but on the one to which it relaxes again in r²SCAN without moments.", "The remaining notes are on the crystal's structure and ground state.", "r²SCAN puts the magnetic metals Cr, Fe and Co too low in energy beside many of their compounds, so one that has been made can seem unstable, most of all where that element is among its competing phases.", "r²SCAN can give a metal moments that are too large, or that the real one lacks, and can choose the wrong order."], "values": {"electron_phonon_coupling_lambda": null, "superconducting_temperature_K": null}, "structure": {"origin_choice": 2, "cell": {"a": 6.778}, "sites": [["Nb", "8a", 0.125, 0.125, 0.125], ["Co", "16d", 0.5, 0.5, 0.5]], "relaxed_in": "r²SCAN", "starting_structure": "a measured one from the Crystallography Open Database"}, "ground_state": {"method": "r²SCAN", "program": "dft", "energy_above_hull_meV_per_atom": 15, "magnetic_order": "ferromagnetic"}, "notes_on_the_results": {"notes": ["No value is given. The ground state has moments, which a run in PBEsol didn't keep, and this calculation is of the crystal without them.", "In r²SCAN it has an imaginary harmonic phonon, of 9.5i meV at Γ. The crystal may distort, or be held by its atoms' own motion, or the functional may be wrong. Over the three modes of that frequency, Co has 100% of the atoms' mean square displacement. Of the mean square motion between Co and its nearest neighbours (Co), nearly all is across the bonds."]}, "run_times": {"this_property": ["r²SCAN single point, 2 runs (6 atoms): 4 s (5×5×5 k-mesh) and 4 s (11×11×11 k-mesh) on 4 vCPUs (AMD EPYC).", "r²SCAN relaxation (6 atoms, 8×8×8 k-mesh, 6 steps): 7 s on 4 vCPUs (AMD EPYC).", "r²SCAN DFPT electron–phonon coupling with its ground state, Boltzmann resistivity and Eliashberg equations, stopped early after an imaginary phonon (6 atoms, 432 k-points, 16-point q-mesh): 43 s on 16 vCPUs (AMD EPYC).", "Together these used 12 vCPU-minutes."]}}